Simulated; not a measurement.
{"formula": "MgPtIn4", "space_group": "I4/mcm", "property": "electric field gradients and quadrupole couplings", "method": {"name": "r²SCAN", "program": "dft", "known_error": "These runs use's own PAW data, which differ from the ground state's."}, "notes": ["The gradients are for atoms at rest. Vzz is the tensor's principal value of largest size. A coupling is the size of eQVzz/h, for the isotope's tabulated quadrupole moment Q (Stone, IAEA, INDC(NDS)-0833, 2021).", "Spin–orbit coupling is left out, which can move the gradients at and beside Pt and In. In our tests it moved some heavy elements' by next to nothing, and Bi's in Bi₂Se₃ by over half.", "We haven't compared a gradient at Pt with measurement, so the known error doesn't cover it."], "caution": "Some of these results are doubtful; see the notes after them.", "values": {"sites": {"Mg": {"Vzz_1e21_V_per_m2": -2.62, "asymmetry": 0.0, "isotope": "25Mg", "quadrupole_coupling_size_MHz": 12.6, "highest_NQR_line_MHz": 3.78}, "Pt": {"Vzz_1e21_V_per_m2": 3.42, "asymmetry": 0.0, "Vzz_axis": "along c (towards a neighbouring Mg)"}, "In": {"Vzz_1e21_V_per_m2": -5.38, "asymmetry": 0.68, "isotope": "115In", "quadrupole_coupling_size_MHz": 100, "highest_NQR_line_MHz": 16.1}}}, "structure": {"cell": {"a": 6.956, "c": 10.961}, "sites": [["Mg", "4c", 0, 0, 0], ["Pt", "4a", 0, 0, 0.25], ["In", "16l", 0.154, 0.654, 0.1403]], "relaxed_in": "r²SCAN", "starting_structure": "a calculated one from the Alexandria database"}, "ground_state": {"method": "r²SCAN", "program": "dft", "energy_above_hull_meV_per_atom": null, "magnetic_order": "none"}, "notes_on_the_results": {"notes": ["By Löwdin's projections in the DFT code, Pt's d orbitals hold 9.11 electrons, and dxy + dx²−y² − (dxz + dyz)/2 − dz² is −0.08, with z along the axis of Vzz. These counts move charge from anions to cations, so they compare only between sites with like neighbours, and to about 0.03 electron. A positive imbalance makes Vzz more positive, but uneven p orbitals, which aren't counted, often outweigh it.", "The gradient at Pt is what is left of large parts that cancel.", "At Mg and In, a coarser mesh of k-points may change the gradient by up to a quarter, or by 0.04 × 10²¹ V/m² where it is small.", "The remaining notes are on the crystal's structure and ground state.", "Learned potentials relaxed some other structures of this formula and put them higher, and DFT didn't calculate them, so one may still be lower.", "We don't give the energy above the hull, which is in doubt."]}, "run_times": {"this_property": ["r²SCAN single point with electric field gradients (12 atoms, 9×9×9 k-mesh): 76 s on 4 vCPUs (Intel Xeon).", "r²SCAN single point with electric field gradients on a coarser k-mesh as a check (12 atoms, 7×7×7 k-mesh): 34 s on 4 vCPUs (Intel Xeon).", "r²SCAN single point (12 atoms, 7×7×7 k-mesh): 27 s on 4 vCPUs (AMD EPYC).", "Together these used 9.1 vCPU-minutes."]}}